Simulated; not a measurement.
{"title": "Si₂H₆(g) → SiH₃* + SiH₃*, at whichever two nearby dimer atoms give the lowest path (bare Si and bare Si) on Si(001)-2×1, strained by +3.0% in its plane", "sort": "dissociative adsorption", "process": "epitaxy on Si from the vapour, or its doping, pretreatment or contamination", "equation": "Si₂H₆(g) → SiH₃* + SiH₃*", "surface": "Si(001)-2×1, strained by +3.0% in its plane: rows of dimers, eight to a cell. It is clean. The site is whichever two nearby dimer atoms give the lowest path (Si and Si), which are bare. In the equation, * marks a group on the surface.", "molecules": ["disilane"], "series": [{"series": "dissociative adsorption, as the strain changes (reaction: Si₂H₆(g) → SiH₃* + SiH₃*; crystal: Si; face: (001)-2×1; cover of the other sites: none; at whichever two nearby dimer atoms give the lowest path (bare Si and bare Si))", "what_changes": "the strain", "here": "strained by +3.0% in its plane"}, {"series": "dissociative adsorption, as the reaction changes (crystal: Si; face: (001)-2×1; cover of the other sites: none; strain: strained by +3.0% in its plane; at whichever two nearby dimer atoms give the lowest path (bare Si and bare Si))", "what_changes": "the reaction", "here": "Si₂H₆(g) → SiH₃* + SiH₃*"}], "method": {"slab": "The slab has 7 atomic layers, and was built, before its strain, at the bulk's r²SCAN+rVV10 lattice constants. Its lowest two layers are held, as is the underside's ending of H. The top's reconstruction and cover were chosen, and weren't tested against others. For this record DFT relaxed all but the 64 held atoms of the slab's 144 (Si₁₁₂H₃₂), in a periodic cell of 15.84 by 15.84 Å at 90° (2.51 nm²) that is 27.5 Å high.", "dft": "Plane-wave PAW DFT in our DFT code, with a cutoff of 510 eV (around which the plane waves fade out), the single k-point (0.25, 0.25), Gaussian smearing of 0.02 eV and a dipole correction. Each gas is one molecule in a box, at the same cutoff. Structures were converged on r²SCAN+rVV10's own forces, to 0.03 eV/Å unless a doubt says otherwise, by our optimiser, in which a learned potential only chooses the next point. Each energy is then a single point with a search for lower electronic states, magnetic ones included. The values in HSE06-D3(BJ), rev-vdW-DF2 and RPBE are such single points on r²SCAN+rVV10's structures, and not those methods' own minima or saddles. RPBE has no dispersion term, so can put a state that dispersion binds, as it does a large adsorbed molecule, far too high.", "search": "Paths were searched with the potential PET-MAD (PET-MAD-S 1.6, learned from r²SCAN without spin), with D3(BJ) added. From 10 choices of reacting atoms it relaxed 112 poses with the bonds half made, tried to climb from 22 of them to saddles, and drove the bonds from 10 other starts, and found 6 paths, repeats included. The choices were of these sorts: the two halves go to the two atoms of one dimer; the two halves go to neighbouring atoms of two dimers in one row; the two halves go to facing atoms of two dimer rows; the two halves go to opposite ends of two neighbouring dimers. 4 of the lowest paths were then tried in DFT. The record gives one that runs downhill from the gas if there is one, and otherwise the lowest, preferring those without side reactions. Each saddle has a negative curvature in DFT, and was followed down on both sides. A lower path, or another reaction altogether, may exist. Any barrier between the gas and the path's start wasn't searched for in DFT.", "zero_point_terms": "They are harmonic, from the vibrations of 16 atoms at and around the reacting bonds, with all the others held. Each is for r²SCAN+rVV10's own states, and needn't suit a method whose value is between others.", "warnings": "The optimiser's points go through the program's interface for dynamics, which can warn of a trajectory's energy whenever the search jumps to an unrelated structure. A real change of electronic state at a given structure shows against its single point, and is then listed as a doubt."}, "known_errors": ["This sort of step missed our check against measurements. Against 3 measured activation energies of hydrides' and HCl's sticking on Si(001) and Ge(001), with zero-point terms added and the lowest of our mechanisms for each, r²SCAN+rVV10 was off by 0.33 eV on average (98% of their mean size), and too low in each. On the same structures the error was 0.26 eV (77%) in HSE06-D3(BJ), 0.21 eV (62%) in rev-vdW-DF2, 0.19 eV (57%) in RPBE. An apparent activation energy of sticking is only a rough measure of the saddle's energy from the gas.", "In 94 random steps of this kind, a second search with two to four times the tries found a path more than 0.1 eV lower, or one with no barrier, in 6, where barriers averaged 1.0 eV. Six slower ones hadn't ended, and neither search can find a mechanism that wasn't among its routes.", "On our structures, mostly of non-metals, VASP's single points repeated 133 of r²SCAN+rVV10's barriers to 0.008 eV on average (1% of their mean size), and 159 reaction energies to 0.012 eV (1%). A finer k-mesh moved such values by under 0.01 eV on average (under 1%), and by 0.17 eV at most.", "Energies are electronic ones, extrapolated to no smearing, with no zero-point, thermal or entropy terms and no spin–orbit coupling. They hold for this slab and coverage, and the slab's size wasn't varied for this case."], "doubts": ["Some of these results are doubtful; see the notes after them."], "reacting_bonds": {"site_and_mechanism": "the two halves go to facing atoms of two dimer rows", "bonds_to_form": ["Si145–Si11", "Si146–Si10"], "bonds_to_break": ["Si145–Si146"]}, "outcome": "One saddle was found on the path.", "values": [{"quantity": "barrier", "definition": "The energy of the saddle less that of the adsorbed complex. The path itself starts 0.26 eV above the latter, and no barrier between those two was calculated.", "eV": {"r²SCAN+rVV10": 0.5, "HSE06-D3(BJ)": 0.62, "rev-vdW-DF2": 0.6, "RPBE": 0.68}, "agreement": "The slab's 3 methods with dispersion span 0.12 eV, or 24% of r²SCAN+rVV10's value.", "zero_point_term_to_add_eV": {"r²SCAN+rVV10": -0.02}}, {"quantity": "saddle's energy from the gas", "definition": "The energy of the saddle less that of the reactants apart. It's negative where the saddle lies below the gas's level.", "eV": {"r²SCAN+rVV10": -0.12, "HSE06-D3(BJ)": -0.19, "rev-vdW-DF2": -0.01, "RPBE": 0.81}, "agreement": "The slab's 3 methods with dispersion agree on the sign, and span 0.18 eV, or 150% of r²SCAN+rVV10's value. RPBE, without dispersion, has the opposite sign to r²SCAN+rVV10.", "zero_point_term_to_add_eV": {"r²SCAN+rVV10": 0.0}}, {"quantity": "reverse barrier", "definition": "The energy of the saddle less that of the path's end.", "eV": {"r²SCAN+rVV10": 2.41, "HSE06-D3(BJ)": 2.39, "rev-vdW-DF2": 2.12, "RPBE": 2.38}, "agreement": "The slab's 3 methods with dispersion span 0.29 eV, or 12% of r²SCAN+rVV10's value.", "zero_point_term_to_add_eV": {"r²SCAN+rVV10": -0.05}}, {"quantity": "largest rise", "definition": "Each method's own largest rise from one state to a later one, between the reactants and the products, among the states that it calculated. In r²SCAN+rVV10 it's from the adsorbed complex to the saddle.", "eV": {"r²SCAN+rVV10": 0.5, "HSE06-D3(BJ)": 0.62, "rev-vdW-DF2": 0.6, "RPBE": 0.81}, "agreement": "The slab's 3 methods with dispersion span 0.12 eV, or 24% of r²SCAN+rVV10's value.", "zero_point_term_to_add_eV": {"r²SCAN+rVV10": -0.02}}, {"quantity": "adsorption energy", "definition": "The energy of the adsorbed complex less that of the reactants apart. It's negative where the gas binds, before it reacts. Only places near the reacting sites were searched.", "eV": {"r²SCAN+rVV10": -0.62, "HSE06-D3(BJ)": -0.81, "rev-vdW-DF2": -0.61, "RPBE": 0.13}, "agreement": "The slab's 3 methods with dispersion agree on the sign, and span 0.20 eV, or 32% of r²SCAN+rVV10's value. RPBE, without dispersion, has the opposite sign to r²SCAN+rVV10.", "zero_point_term_to_add_eV": {"r²SCAN+rVV10": 0.02}}, {"quantity": "reaction energy", "definition": "The energy of the path's end less that of the reactants apart. It's negative where the step releases energy. The product is the minimum in which this path ends, and may not be the lowest.", "eV": {"r²SCAN+rVV10": -2.53, "HSE06-D3(BJ)": -2.58, "rev-vdW-DF2": -2.13, "RPBE": -1.57}, "agreement": "The slab's 3 methods with dispersion agree on the sign, and span 0.45 eV, or 18% of r²SCAN+rVV10's value. RPBE, without dispersion, has the same sign as r²SCAN+rVV10.", "zero_point_term_to_add_eV": {"r²SCAN+rVV10": 0.05}}, {"quantity": "reaction energy to the lowest product found", "definition": "The same equation's energy, to the lowest product of a separate search over sites and conformers, which a learned potential proposed and DFT relaxed. No path to that product was calculated. This case's series take this value. Its route or site, before it relaxed: the two halves go to the two atoms of one dimer. In it Si11 is bonded to Si145, Si23, Si27 and Si12; Si12 is bonded to Si146, Si24, Si28 and Si11; Si145 is bonded to H152, H151, H150 and Si11; Si146 is bonded to H149, H147, H148 and Si12.", "eV": {"r²SCAN+rVV10": -2.67, "HSE06-D3(BJ)": -2.75, "rev-vdW-DF2": -2.45, "RPBE": -1.83}, "agreement": "The slab's 3 methods with dispersion agree on the sign, and span 0.30 eV, or 11% of r²SCAN+rVV10's value. RPBE, without dispersion, has the same sign as r²SCAN+rVV10."}], "rate_constants": {"about": "log₁₀ of rates in s⁻¹ over one saddle at one site, by harmonic transition-state theory. Each takes its method's energies, and r²SCAN+rVV10's quantum vibrations of the atoms that the zero-point terms cover, with those under 50 cm⁻¹ raised to that. The spread is that of the methods with dispersion. It isn't the whole error, since tunnelling, other paths, anharmonic motion and the other atoms' entropy are left out. None is given where a barrier is too low for the theory, or from a molecule that the method binds by under 3kT. They haven't been checked against measurements, and aren't rates of growth or etching.", "tables": [{"of": "From the gas over the saddle. It's for a free site and an ideal gas at 1 Torr, and holds while adsorbed molecules mostly desorb again. None is given where they would mostly fill the site.", "rates": [{"celsius": 400, "log10_per_second": {"r²SCAN+rVV10": 2.8, "HSE06-D3(BJ)": 3.2, "rev-vdW-DF2": 1.9, "RPBE": -4.2}, "spread_in_decades": 1.3}, {"celsius": 600, "log10_per_second": {"r²SCAN+rVV10": 2.8, "HSE06-D3(BJ)": 3.1, "rev-vdW-DF2": 2.1, "RPBE": -2.6}, "spread_in_decades": 1.0}, {"celsius": 800, "log10_per_second": {"r²SCAN+rVV10": 2.8, "HSE06-D3(BJ)": 3.1, "rev-vdW-DF2": 2.2, "RPBE": -1.6}, "spread_in_decades": 0.9}, {"celsius": 1000, "log10_per_second": {"r²SCAN+rVV10": 2.8, "HSE06-D3(BJ)": 3.1, "rev-vdW-DF2": 2.4, "RPBE": -0.9}, "spread_in_decades": 0.7}]}, {"of": "From the adsorbed complex over the saddle. The molecule can desorb instead, so this doesn't rank gases by how readily they react.", "rates": [{"celsius": 400, "log10_per_second": {"r²SCAN+rVV10": 9.1, "HSE06-D3(BJ)": 8.2, "rev-vdW-DF2": 8.4, "RPBE": null}, "spread_in_decades": 0.9}, {"celsius": 600, "log10_per_second": {"r²SCAN+rVV10": 10.0, "HSE06-D3(BJ)": 9.3, "rev-vdW-DF2": 9.4, "RPBE": null}, "spread_in_decades": 0.7}, {"celsius": 800, "log10_per_second": {"r²SCAN+rVV10": 10.5, "HSE06-D3(BJ)": 10.0, "rev-vdW-DF2": 10.1, "RPBE": null}, "spread_in_decades": 0.5}, {"celsius": 1000, "log10_per_second": {"r²SCAN+rVV10": 10.9, "HSE06-D3(BJ)": 10.4, "rev-vdW-DF2": 10.5, "RPBE": null}, "spread_in_decades": 0.5}]}, {"of": "Backwards from the path's end over the saddle.", "rates": [{"celsius": 400, "log10_per_second": {"r²SCAN+rVV10": -5.0, "HSE06-D3(BJ)": -4.9, "rev-vdW-DF2": -2.9, "RPBE": -4.8}, "spread_in_decades": 2.1}, {"celsius": 600, "log10_per_second": {"r²SCAN+rVV10": -0.9, "HSE06-D3(BJ)": -0.9, "rev-vdW-DF2": 0.7, "RPBE": -0.8}, "spread_in_decades": 1.6}, {"celsius": 800, "log10_per_second": {"r²SCAN+rVV10": 1.6, "HSE06-D3(BJ)": 1.7, "rev-vdW-DF2": 3.0, "RPBE": 1.8}, "spread_in_decades": 1.4}, {"celsius": 1000, "log10_per_second": {"r²SCAN+rVV10": 3.4, "HSE06-D3(BJ)": 3.5, "rev-vdW-DF2": 4.5, "RPBE": 3.5}, "spread_in_decades": 1.1}]}]}, "notes": ["HSE06-D3(BJ)'s values are less sure, since the program warned of the saddle, the path's end and the adsorbed complex (dispersion reference change, gap may close)."], "states": {"about": "All of these are r²SCAN+rVV10's, unless a key names another method. An atom's number is its place in the cell, and a bonded neighbour is any atom within about 1.3 times the sum of the covalent radii, which at a saddle can be a mere contact. Energies count from the surface before the step, with any arriving gas far away. An imaginary wavenumber is from DFT's curvature along a direction that the optimiser's model gave, so its size is a lower limit. Stiff vibrations are the harmonic ones above 1300 cm⁻¹, of the atoms around the reacting bonds alone. Bader's charges are left out where their basins were doubtful, and on a slab with covalent bonds between like atoms, where their signs can mislead. Löwdin's are on another scale, and are too positive by the electrons that their orbitals miss, as their mean shows. Atoms' moments are Hirshfeld's. A slab's gap and edges are those of the whole thin slab at its k-points, surface states and underside included, so they aren't the material's own. Those points omit Γ, so they can overstate even the slab's gap, and serve only to compare states. Where a molecule has no bound empty level, its LUMO is a state of its box. The dipole is the whole cell's, and is positive where its positive end is on top.", "in_order": [{"state": "the surface before the step", "is": "a minimum", "bonded_neighbours_Å": {"Si10": "Si9 2.32, Si22 2.40, Si26 2.40", "Si11": "Si12 2.32, Si23 2.37, Si27 2.37"}, "loewdin_charges_e": {"Si10": -0.12, "Si11": 0.21, "mean of all atoms": 0.04}, "gap_eV": {"r²SCAN+rVV10": 0.28, "HSE06-D3(BJ)": 0.64}, "band_edges_from_the_vacuum_eV": {"r²SCAN+rVV10": {"highest_filled": -5.19, "lowest_empty": -4.91}, "HSE06-D3(BJ)": {"highest_filled": -5.35, "lowest_empty": -4.71}}, "dipole_e_Å": -0.34}, {"state": "the arriving gas", "is": "a molecule of Si₂H₆", "lengths_Å": {"Si145–Si146": 2.34}, "stiff_vibrations_per_cm": [2209, 2214, 2215, 2216, 2224, 2225], "bonded_neighbours_Å": {"Si145": "H150 1.48, H151 1.48, H152 1.48, Si146 2.34", "Si146": "H149 1.48, H148 1.48, H147 1.48, Si145 2.34"}, "loewdin_charges_e": {"Si145": 0.4, "Si146": 0.4, "mean of all atoms": 0.05}, "homo_lumo_gap_eV": {"r²SCAN+rVV10": 7.19, "HSE06-D3(BJ)": 7.45}}, {"state": "the adsorbed complex", "is": "a minimum off the path, the lowest that was found with the gas whole, which may lie at another site", "energy_eV": -0.62, "lengths_Å": {"Si145–Si146": 2.34, "H147–Si16": 1.79, "Si146–Si16": 3.09}, "stiff_vibrations_per_cm": [1803, 2214, 2220, 2229, 2235, 2247], "bonded_neighbours_Å": {"Si16": "H147 1.79, Si28 2.38, Si32 2.39, Si15 2.41", "Si145": "H150 1.48, H152 1.48, H151 1.48, Si146 2.34", "Si146": "H148 1.48, H149 1.48, H147 1.56, Si145 2.34", "H147": "Si146 1.56, Si16 1.79"}, "loewdin_charges_e": {"Si16": 0.23, "Si145": 0.4, "Si146": 0.5, "H147": -0.08, "mean of all atoms": 0.04}, "gap_eV": {"r²SCAN+rVV10": 0.3, "HSE06-D3(BJ)": 0.66}, "dipole_e_Å": 0.04, "other_bonds_since_the_reactants": "Si16–H147 formed"}, {"state": "the path's start", "is": "a minimum", "energy_eV": -0.36, "lengths_Å": {"Si145–Si11": 3.71, "Si146–Si10": 3.66, "Si145–Si146": 2.34}}, {"state": "the saddle", "is": "a saddle", "energy_eV": -0.12, "lengths_Å": {"Si145–Si11": 2.75, "Si146–Si10": 3.15, "Si145–Si146": 2.46}, "angles_deg": {"Si146–Si145–Si11": 74, "Si145–Si146–Si10": 178}, "imaginary_wavenumber_per_cm": 241, "stiff_vibrations_per_cm": [2105, 2188, 2206, 2212, 2243, 2249], "bonded_neighbours_Å": {"Si10": "Si9 2.35, Si22 2.40, Si26 2.40", "Si11": "Si27 2.36, Si23 2.36, Si12 2.39, Si145 2.75", "Si145": "H152 1.48, H150 1.49, H151 1.50, Si146 2.46, Si11 2.75", "Si146": "H149 1.48, H147 1.48, H148 1.48, Si145 2.46"}, "loewdin_charges_e": {"Si10": -0.13, "Si11": 0.14, "Si145": 0.34, "Si146": 0.43, "mean of all atoms": 0.04}, "moments_muB": {"cell": -2.0, "Si12": -0.55, "Si9": -0.13, "Si11": -0.12, "Si16": -0.11}, "gap_eV": {"r²SCAN+rVV10": 0.07, "HSE06-D3(BJ)": 0.14}, "dipole_e_Å": -0.07}, {"state": "the path's end", "is": "a minimum", "energy_eV": -2.53, "lengths_Å": {"Si145–Si11": 2.34, "Si146–Si10": 2.34, "Si145–Si146": 4.33}, "stiff_vibrations_per_cm": [2196, 2200, 2209, 2215, 2216, 2219], "bonded_neighbours_Å": {"Si10": "Si146 2.34, Si26 2.39, Si9 2.39, Si22 2.39", "Si11": "Si145 2.34, Si23 2.39, Si27 2.39, Si12 2.40", "Si145": "H152 1.48, H150 1.49, H151 1.49, Si11 2.34", "Si146": "H147 1.48, H149 1.49, H148 1.49, Si10 2.34"}, "loewdin_charges_e": {"Si10": 0.03, "Si11": 0.0, "Si145": 0.41, "Si146": 0.42, "mean of all atoms": 0.04}, "moments_muB": {"cell": 0.0, "Si12": -0.57, "Si9": 0.48, "Si6": 0.11}, "gap_eV": {"r²SCAN+rVV10": 0.43, "HSE06-D3(BJ)": 0.7}, "dipole_e_Å": -0.16}]}, "structures": {"about": "Positions in Å of the reacting groups and the atoms that hold them, with the vacuum along +z. The slab is periodic in its plane, so two bonded atoms may be printed a cell apart. The minima and saddles are r²SCAN+rVV10's.", "the path's start": "Si9 0.97 7.92 14.30; Si10 3.19 7.92 14.93; Si11 8.76 7.92 14.36; Si12 11.05 7.92 14.63; Si22 3.82 6.03 13.62; Si23 8.03 5.83 13.61; Si26 3.83 9.81 13.62; Si27 8.03 10.01 13.61; Si145 8.28 7.97 18.03; Si146 6.11 7.97 17.15; H147 5.36 6.79 17.65; H148 5.39 9.21 17.53; H149 6.14 7.90 15.66; H150 9.03 9.17 17.58; H151 8.18 8.01 19.52; H152 9.01 6.75 17.63", "the saddle": "Si9 0.97 7.92 14.36; Si10 3.25 7.92 14.95; Si11 8.68 7.92 14.53; Si12 11.06 7.92 14.69; Si22 3.83 6.02 13.60; Si23 8.03 5.85 13.59; Si26 3.83 9.82 13.60; Si27 8.03 9.99 13.59; Si145 8.36 7.93 17.26; Si146 6.09 7.92 16.30; H147 5.59 6.67 16.91; H148 5.59 9.18 16.89; H149 6.02 7.91 14.82; H150 9.18 9.16 17.25; H151 7.64 7.93 18.58; H152 9.17 6.69 17.26", "the path's end": "Si9 0.76 7.92 14.55; Si10 3.14 7.93 14.78; Si11 8.62 7.90 14.77; Si12 11.03 7.92 14.71; Si22 3.86 5.98 13.61; Si23 8.06 5.90 13.60; Si26 3.84 9.87 13.57; Si27 8.04 9.93 13.63; Si145 8.01 7.63 17.02; Si146 3.72 8.21 17.03; H147 3.81 6.92 17.76; H148 2.67 9.06 17.67; H149 5.02 8.93 17.13; H150 7.89 8.93 17.72; H151 6.71 6.91 17.08; H152 9.04 6.80 17.69"}, "notes_on_the_results": {"doubts": ["In at least one state a bare dimer is flat, with opposed spins, where the clean face's are buckled. ", "The program warned of the lowest product in HSE06-D3(BJ) (dispersion reference change).", "One of the potential's lowest adsorbed complexes reacted as DFT relaxed it, by this step or another, so there may be a way with no barrier, or a deeper well before the saddle.", "The total spin changes between the path's start and the saddle. The crossing between the spin states wasn't calculated, and may lie higher or slow the step.", "The total spin changes between the saddle and the path's end. The crossing between the spin states wasn't calculated, and may lie higher or slow the step.", "In the lowest product the tilts of a row that takes no part no longer alternate. Its energy includes that change, which is the surface's own."]}, "run_times": ["relaxations with the learned potential PET-MAD and D3(BJ) (144 atoms): 67 s on 8 vCPUs (AMD EPYC).", "r²SCAN+rVV10 relaxation in our DFT code, with the learned potential PET-MAD choosing the steps, 15 runs (144 to 152 atoms): 68 to 678 s each on 16 vCPUs (AMD EPYC, Intel Xeon).", "r²SCAN+rVV10 single point in our DFT code, with a search for lower electronic states, 21 runs (144 to 152 atoms): 182 to 2,690 s each on 16 vCPUs (AMD EPYC, Intel Xeon, Intel Xeon Platinum 8488C).", "search for the step's paths with the learned potential PET-MAD and D3(BJ) (152 atoms): 6,797 s on 16 vCPUs (AMD EPYC).", "r²SCAN+rVV10 relaxation of a molecule in our DFT code, with the learned potential PET-MAD choosing the steps (8 atoms): 16 s on 8 vCPUs (AMD EPYC).", "r²SCAN+rVV10 single point of a molecule in our DFT code, with a search for lower electronic states (8 atoms): 25 s on 8 vCPUs (AMD EPYC).", "r²SCAN+rVV10 search for saddles and their ends in our DFT code, with the learned potential PET-MAD choosing the steps, 2 runs (152 atoms): 1,980 to 8,521 s each on 16 vCPUs (AMD EPYC).", "rev-vdW-DF2 single point of a molecule in our DFT code, with a search for lower electronic states (8 atoms): 11 s on 8 vCPUs (AMD EPYC).", "RPBE single point of a molecule in our DFT code, with a search for lower electronic states (8 atoms): 6 s on 8 vCPUs (AMD EPYC).", "HSE06-D3(BJ) single point of a molecule in our DFT code, with a search for lower electronic states (8 atoms): 13 s on 8 vCPUs (AMD EPYC).", "rev-vdW-DF2 single point in our DFT code, with a search for lower electronic states, 2 runs (144 to 152 atoms): 142 to 190 s each on 16 vCPUs (AMD EPYC, Intel Xeon).", "RPBE single point in our DFT code, with a search for lower electronic states, 2 runs (144 to 152 atoms): 123 to 128 s each on 16 vCPUs (AMD EPYC).", "HSE06-D3(BJ) single point in our DFT code, with a search for lower electronic states (144 atoms): 27 s on one H200.", "rev-vdW-DF2 single points on 3 structures in our DFT code, with a search for lower electronic states (152 atoms): 724 s on 16 vCPUs (AMD EPYC).", "RPBE single points on 3 structures in our DFT code, with a search for lower electronic states (152 atoms): 416 s on 16 vCPUs (AMD EPYC).", "HSE06-D3(BJ) single points on 3 structures in our DFT code, with a search for lower electronic states (152 atoms): 104 s on one H200.", "r²SCAN+rVV10 force constants by finite differences in our DFT code, 4 runs (144 to 152 atoms): 1,004 to 9,677 s each on 16 vCPUs (AMD EPYC, Intel Xeon).", "r²SCAN+rVV10 force constants by finite differences in our DFT code (8 atoms): 80 s on 8 vCPUs (AMD EPYC).", "search for the lowest product with the learned potential PET-MAD and D3(BJ) (152 atoms): 325 s on 16 vCPUs (Intel Xeon).", "HSE06-D3(BJ) single point in our DFT code, with a search for lower electronic states (152 atoms): 910 s on 16 vCPUs (AMD EPYC)."]}